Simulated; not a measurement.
{"formula": "BaCuFeF7", "space_group": "C2", "property": "refractive index and optical absorption", "method": {"name": "r²SCAN+U by independent particles, moved to HSE06's gap, without excitons, local fields, phonons or spin–orbit coupling", "program": "dft", "known_error": "We have no test on magnets, and in our tests on 54 other crystals with direct gaps over 1.2 eV, it missed the refractive index measured below the gap by 3% on average."}, "notes": ["The onsets share the error of HSE06's gap. In our tests on 44 magnetic insulators of 3d metals, HSE06 missed the measured gap, mostly an edge of absorption, by 0.7 eV on average, and was usually too wide.", "The remaining notes are on the crystal's structure and ground state.", "r²SCAN+U can choose the wrong magnetic order, or give one to a crystal that really has none."], "caution": "Some of these results are doubtful; see the notes after them.", "values": {"refractive_index_at_long_wavelengths": 1.55, "electronic_permittivity": 2.39, "refractive_index_at_589_nm": 1.56, "refractive_index_at_589_nm_by_polarisation": {"nearly perpendicular to the ab plane": 1.55, "along b": 1.55, "at 8° from a": 1.58}, "birefringence_at_long_wavelengths": 0.023, "birefringence_at_589_nm": 0.024, "abbe_number": 62, "onset_of_direct_absorption_at_1_per_μm_eV": 4.32, "onset_above_band_gap_eV": 0.07, "onset_of_direct_absorption_at_10_per_μm_eV": 5.69, "direct_absorption_at_589_nm_per_μm": 0, "efficiency_of_an_ideal_solar_cell_0.5_μm_thick_by_direct_absorption_percent": 0.0}, "structure": {"cell": {"a": 10.683, "b": 9.957, "c": 5.63, "beta": 118.78}, "sites": [["Ba", "2a", 0, 0, 0], ["Ba", "2b", 0, 0.3693, 0.5], ["Cu", "4c", 0.1844, 0.7856, 0.6278], ["Fe", "4c", 0.1919, 0.5752, 0.14], ["F", "2a", 0, 0.4901, 0], ["F", "2b", 0, 0.8645, 0.5], ["F", "4c", 0.1211, 0.6229, 0.7651], ["F", "4c", 0.1245, 0.1414, 0.7611], ["F", "4c", 0.131, 0.7375, 0.2373], ["F", "4c", 0.133, 0.2269, 0.2657], ["F", "4c", 0.2454, 0.48, 0.4767], ["F", "4c", 0.2504, 0.9062, 0.9729]], "relaxed_in": "r²SCAN+U (U = 2.5 eV on Fe)", "starting_structure": "a calculated one from the Alexandria database"}, "ground_state": {"method": "r²SCAN+U", "program": "dft", "energy_above_hull_meV_per_atom": 0, "magnetic_order": "antiferromagnetic"}, "notes_on_the_results": {"notes": ["Every transition is moved up by 2.88 eV, which makes the least direct gap 4.25 eV, as in HSE06. That is also its band gap.", "The transition across r²SCAN+U's least direct gap is forbidden or nearly so: its Kane energy 2|p|²/m is under 0.01 eV. No transition at that point up to 3.0 eV higher has a mean Kane energy of 1 eV.", "Some polarisation reaches 1 per μm at 4.31 eV, and each has done so by 5.00 eV. But they don't all reach it at once until 5.65 eV.", "Up to 11 eV, the mean ε₂, smoothed by 0.1 eV, has 5 peaks, of which the lowest in energy and the most prominent are 0.58 at 5.7 eV, 0.44 at 6.6 eV, 1.4 at 8.3 eV and 1.1 at 9.9 eV.", "The shift exceeds the gap that it corrects, so the strength of the absorption near the edge is uncertain. Where that absorption is strong, the index is uncertain too, even at long wavelengths. In a magnet one shift for all transitions is crude, and those within an ion's own shell, which colour many such crystals, are missing.", "The remaining notes are on the crystal's structure and ground state.", "The crystal has moments on Cu, which has no U, and in our tests on such compounds the gap in r²SCAN+U was typically a third of HSE06's."]}, "run_times": {"this_property": ["HSE06 single point with band energies (40 atoms, 16 k-points, bands at 4 k-points, spin-polarised): 87 s on 32 vCPUs (AMD EPYC).", "r²SCAN+U single point with independent-particle optics (40 atoms, 84 k-points, 343 bands, k·p interpolation between the k-points, spin-polarised): 5.8 min on 16 vCPUs (AMD EPYC).", "r²SCAN+U single point with independent-particle optics (40 atoms, 84 k-points, 1 k-point for the optics, 91 empty bands, spin-polarised): 4.8 min on 16 vCPUs (AMD EPYC).", "Together these used 3.6 vCPU-hours."]}}